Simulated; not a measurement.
{"formula": "C4H18N2O9P2Zn", "space_group": "P-1", "property": "relaxed structure and formation energy", "method": {"name": "r²SCAN+rVV10", "program": "dft", "known_error": "On molecular and organic crystals with hydrogen in our tests, none with a Hubbard U, it put 14 formation energies 0.1 eV per atom below their measured enthalpies, and made volumes 5% too small, on average. Its competing phases and elements may have used any of our builds. Put on one zero, their energies agreed within 0.13 meV per atom in nine of ten, but about one magnetic run in fifty ended in another state."}, "notes": ["The hull is built from a list of measured and predicted phases of these elements, in the same method. Most of those were relaxed by a learned potential and then loosely by DFT, which in a few left the potential's cell as it was.", "The formation energy leaves out zero-point energy, which matters with so much hydrogen, and in our tests those of compounds rich in N–H bonds lay 0.06 to 0.19 eV per atom below their measured enthalpies.", "An organic compound can lie far above the hull and still keep, since its bonds change only over high barriers.", "The groups are judged by their atoms' distances, and leave out bonds to metals.", "A label such as N1 counts that element's sites, in the structure's order.", "The formation energy is relative to N₂ molecules, H₂ molecules, hcp Zn, graphite, black P (measured enthalpies usually start from red P or else from white P, which lies higher) and O₂ molecules.", "Our list of phases has no other structure of this formula, so none was compared.", "The gap in r²SCAN+rVV10 is typically 20 to 30% too narrow, by our tests."], "values": {"formation_energy_eV_per_atom": -0.959, "energy_above_hull_meV_per_atom": 63, "cohesive_energy_eV_per_atom": 4.21, "band_gap_eV": 5.46, "gap_is_direct": true, "least_direct_gap_eV": 5.46, "density_g_per_cm3": 1.98, "volume_Å3_per_atom": 8.51, "magnetic_order": "none", "covalent_groups_of_non_metals_per_formula_unit": {"C4H14N2": 1, "HPO4": 2, "H2O": 1}, "dimensions_of_bonding": 1, "is_polar": false, "nearest_neighbours_Å": {"H–O": 0.98, "N–H": 1.04, "H–C": 1.09, "P–O": 1.52, "Zn–O": 1.92}, "neighbours": {"N1 and N2": "2 H at 1.04 to 1.05 Å (108 to 110° apart) and 2 C at 1.48 to 1.49 Å (C–N–C 114 to 115°)", "H1 and H4": "1 N at 1.04 Å, facing 1 O at 1.78 to 1.82 Å (N–H···O 154°)", "H2 and H13": "1 O at 1.02 to 1.03 Å, facing 1 O at 1.48 to 1.50 Å (O–H···O 178°)", "H3, H5, H7, H8, H9, H12, H14, H15, H16 and H17": "1 C at 1.09 Å", "H6": "1 O at 0.98 Å, facing 1 O at 1.80 Å (O–H···O 176°)", "H10": "1 O at 0.99 Å, facing 1 O at 1.70 Å (O–H···O 163°)", "H11 and H18": "1 N at 1.04 to 1.05 Å, facing 1 O at 1.64 to 1.73 Å (N–H···O 166 to 167°)", "Zn": "4 O (2 at 1.92, 1 at 1.94 and 1 at 1.95 Å) [ZnO₄ tetrahedron, angles 104 to 117°]", "C1 and C4": "2 H at 1.09 Å (109° apart), 1 N at 1.48 to 1.49 Å and 1 C at 1.52 Å (N–C–C 110 to 111°)", "C2 and C3": "3 H at 1.09 Å and 1 N at 1.48 to 1.49 Å", "P1 and P2": "4 O at 1.52 to 1.59 Å", "O1 and O7": "1 H at 1.02 to 1.03 Å and 1 P at 1.59 Å", "O2, O4, O6 and O8": "1 P at 1.52 to 1.55 Å and 1 Zn at 1.92 to 1.95 Å (P–O–Zn 129 to 138°)", "O3 and O9": "1 H at 1.48 to 1.50 Å (bonded to another atom) and 1 P at 1.52 to 1.53 Å", "O5": "2 H at 0.98 and 0.99 Å (105° apart)"}, "lowest_mixture_of_other_formulas": [{"formula": "NH4H2PO4", "space_group": "Fdd2", "share_of_atoms": 0.292, "formation_energy_eV_per_atom": -1.296, "structure_is_from": "the Materials Project"}, {"formula": "CH4", "space_group": "I-43m", "share_of_atoms": 0.208, "formation_energy_eV_per_atom": -0.258, "structure_is_from": "the Materials Project"}, {"formula": "NH4ZnPO4", "space_group": "P6_3", "share_of_atoms": 0.191, "formation_energy_eV_per_atom": -1.46}, {"formula": "Zn3(PO4)2·8H2O", "space_group": "C2/m", "share_of_atoms": 0.129, "formation_energy_eV_per_atom": -1.472, "structure_is_by_analogy": true}, {"formula": "(NH4)2HPO4", "space_group": "P2_1/c", "share_of_atoms": 0.111, "formation_energy_eV_per_atom": -1.097, "structure_is_from": "the Materials Project"}, {"formula": "C", "share_of_atoms": 0.069}], "energy_above_that_mixture_meV_per_atom": 63}, "measured": ["Measured at 295 K: a = 8.215 Å, b = 8.810 Å, c = 8.861 Å, α = 88.00°, β = 89.82° and γ = 89.77° (Jensen et al., Inorganic Chemistry, 2005; COD 4308498). The relaxed volume is 4.5% smaller. In the measured cell, the relaxed fractional coordinates put every atom but H within 0.17 Å of its measured place, and every H within 0.22 Å. A measured place of H is often rough, above all where it was found with X-rays, which hardly see H and put it too near the atom that it is bonded to.", "Measured: volume 8.90 Å³/atom (295 K, diffraction)."], "structure": {"cell": {"a": 8.089, "b": 8.67, "c": 8.737, "alpha": 88.09, "beta": 90.31, "gamma": 90.31}, "sites": [["N", "2i", 0.0309, 0.3049, 0.0979], ["N", "2i", 0.4486, 0.8714, 0.672], ["H", "2i", 0.0343, 0.2811, 0.2148], ["H", "2i", 0.0577, 0.0472, 0.6309], ["H", "2i", 0.0553, 0.4828, 0.8335], ["H", "2i", 0.0759, 0.7417, 0.95], ["H", "2i", 0.1534, 0.5177, 0.1032], ["H", "2i", 0.1246, 0.8324, 0.1912], ["H", "2i", 0.165, 0.1068, 0.0454], ["H", "2i", 0.1696, 0.2562, 0.9006], ["H", "2i", 0.2873, 0.2774, 0.0713], ["H", "2i", 0.2874, 0.7649, 0.1258], ["H", "2i", 0.3222, 0.8622, 0.6449], ["H", "2i", 0.3321, 0.0504, 0.4329], ["H", "2i", 0.3879, 0.6008, 0.9658], ["H", "2i", 0.4004, 0.9119, 0.9021], ["H", "2i", 0.4018, 0.0811, 0.7806], ["H", "2i", 0.4085, 0.0082, 0.1673], ["H", "2i", 0.4624, 0.1667, 0.5458], ["H", "2i", 0.4922, 0.7606, 0.6979], ["Zn", "2i", 0.258, 0.4562, 0.4679], ["C", "2i", 0.0286, 0.4761, 0.08], ["C", "2i", 0.1736, 0.2311, 0.0235], ["C", "2i", 0.4618, 0.9709, 0.8061], ["C", "2i", 0.4604, 0.0725, 0.4659], ["P", "2i", 0.0652, 0.7659, 0.5046], ["P", "2i", 0.4602, 0.4654, 0.7715], ["O", "2i", 0.0102, 0.155, 0.6461], ["O", "2i", 0.0681, 0.3318, 0.4135], ["O", "2i", 0.124, 0.89, 0.6131], ["O", "2i", 0.2109, 0.6725, 0.4505], ["O", "2i", 0.1912, 0.8298, 0.0984], ["O", "2i", 0.3542, 0.3808, 0.6565], ["O", "2i", 0.3382, 0.5717, 0.8628], ["O", "2i", 0.4161, 0.4196, 0.305], ["O", "2i", 0.4555, 0.6478, 0.1174]], "relaxed_in": "r²SCAN+rVV10", "before_relaxation": {"source": "a measured one from the Crystallography Open Database", "space_group": "P-1", "cell": {"a": 8.215, "b": 8.81, "c": 8.861, "alpha": 88, "beta": 89.82, "gamma": 89.77}, "sites": [["N", "2i", 0.0222, 0.307, 0.0981], ["N", "2i", 0.4457, 0.8712, 0.6678], ["H", "2i", 0.0182, 0.2812, 0.1972], ["H", "2i", 0.0506, 0.0669, 0.6185], ["H", "2i", 0.0547, 0.4821, 0.8494], ["H", "2i", 0.0687, 0.7283, 0.9446], ["H", "2i", 0.1299, 0.5136, 0.1041], ["H", "2i", 0.1349, 0.8351, 0.1777], ["H", "2i", 0.1585, 0.1239, 0.0491], ["H", "2i", 0.1672, 0.2532, 0.9234], ["H", "2i", 0.2633, 0.2691, 0.0745], ["H", "2i", 0.2742, 0.7722, 0.1102], ["H", "2i", 0.3403, 0.8628, 0.642], ["H", "2i", 0.3499, 0.0534, 0.4394], ["H", "2i", 0.3859, 0.5871, 0.9492], ["H", "2i", 0.4014, 0.9159, 0.8858], ["H", "2i", 0.4041, 0.0626, 0.7805], ["H", "2i", 0.4322, 0.018, 0.1728], ["H", "2i", 0.4615, 0.1495, 0.5431], ["H", "2i", 0.4821, 0.7774, 0.6937], ["Zn", "2i", 0.2568, 0.457, 0.4695], ["C", "2i", 0.0226, 0.4754, 0.0806], ["C", "2i", 0.1655, 0.2317, 0.0303], ["C", "2i", 0.4556, 0.9663, 0.8021], ["C", "2i", 0.4619, 0.0726, 0.4673], ["P", "2i", 0.0559, 0.7655, 0.5048], ["P", "2i", 0.4593, 0.4715, 0.7694], ["O", "2i", 0.0127, 0.1493, 0.6412], ["O", "2i", 0.0803, 0.3225, 0.4158], ["O", "2i", 0.1214, 0.8815, 0.6134], ["O", "2i", 0.1924, 0.6661, 0.4486], ["O", "2i", 0.195, 0.8291, 0.1039], ["O", "2i", 0.3475, 0.3923, 0.6618], ["O", "2i", 0.3484, 0.5808, 0.864], ["O", "2i", 0.42, 0.4211, 0.3136], ["O", "2i", 0.4565, 0.6418, 0.124]]}}, "notes_on_the_results": {"notes": ["DFT reaches this structure both by itself and after a learned potential has taken the relaxation's first steps. No distortion of lower symmetry was looked for, except any that an order of spins or orbitals brings, so the crystal may be unstable against one.", "Through its 4 O, Zn shares corners with 4 P. Through its 4 O, each P shares corners with 2 Zn. That count leaves out N and C.", "The strongest bonds, judged by their lengths, form chains and separate C₄H₁₄N₂ and H₂O groups, and the shortest contact between those is H–O at 1.48 Å. That joins two of one kind of part, and not parts of different kinds. Between atoms other than H it is O–O at 2.51 Å.", "The relaxed crystal is itself among the listed phases, and the Materials Project or the COD lists a sample in its space group.", "No moments survive from a start with parallel spins.", "The band gap is direct, at Γ. The valence bands are as high at a point near k = (0.02, 0.47, −0.29), to within 0.01 eV. Here k is in the reciprocal axes of the conventional cell."]}, "run_times": {"relaxation_and_ground_state": ["The learned potential PET-MAD, first guess at the structure, which DFT may not use (72 atoms): 69 s on 4 vCPUs (AMD EPYC).", "r²SCAN+rVV10 single point, 2 runs (72 atoms, 16 k-points, spin-polarised): 20 to 21 s each on 16 vCPUs (AMD EPYC).", "r²SCAN+rVV10 relaxation, 4 runs (72 atoms): from 25 s (12 k-points, 7 steps) to 45 s (16 k-points, 12 steps) on 16 vCPUs (AMD EPYC), summing to 2.2 min.", "r²SCAN+rVV10 single point with band energies, 2 runs (72 atoms, 16 k-points): 17 s (bands at 22 k-points) and 33 s (bands at 77 k-points) on 16 vCPUs (AMD EPYC).", "Together these used 64 vCPU-minutes."]}}